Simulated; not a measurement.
{"formula": "PdAgAuIn", "space_group": "F-43m", "property": "Bader charges", "method": {"name": "r²SCAN, with Bader's analysis of the density", "program": "our DFT code", "known_error": "In our tests on over 100 crystals, our DFT code's and VASP's mean charges of an element differed by 0.01 e in the median, and by about 0.3 e at most, in perchlorates, where our DFT code's match a calculation with all the electrons."}, "notes": ["A Bader charge is not an oxidation state: in a salt it's usually smaller, and in an alloy it also counts how the atoms share the space.", "Our own script averages the atoms' charges, and gives any maximum of the density on a bond between two like atoms of a non-metal or metalloid to those atoms.", "Electrons between the atoms, as in an electride, count as an atom's unless the density has a maximum there.", "The values leave out spin–orbit coupling."], "structure": {"cell": {"a": 6.536}, "sites": [["Pd", "4a", 0, 0, 0], ["Ag", "4c", 0.25, 0.25, 0.25], ["Au", "4b", 0.5, 0.5, 0.5], ["In", "4d", 0.75, 0.75, 0.75]], "relaxed_in": "r²SCAN", "starting_structure": "a calculated one from the Open Quantum Materials Database"}, "values": {"mean_charges_e": {"Pd": -0.35, "Ag": 0.11, "Au": -0.55, "In": 0.79}, "mean_basin_volumes_Å3": {"Pd": 17.8, "Ag": 16.1, "Au": 20.2, "In": 15.8}}, "ground_state": {"method": "r²SCAN", "program": "our DFT code", "energy_above_hull_meV_per_atom": 41, "magnetic_order": "none"}, "run_times": {"this_property": ["Our DFT code, r²SCAN single point with Bader charges (4 atoms, 15×15×15 k-mesh): 28 s on 4 vCPUs (Intel Xeon)."]}}